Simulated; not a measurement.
{"step": "cyclo[CCHCHCHCHCH]* → cyclo[CCCHCHCHCH]* + H*", "face": "Ir(100)", "about": "Part of a network of reactions for the thermal atomic layer deposition of Ir on itself. The slab was cut from the crystal at rev-vdW-DF2's lattice (a = 3.859 Å), and is 7.7 Å thick, with its lowest 60% of atoms held. In rev-vdW-DF2 its surface energy is 22% above that of the lowest face that was tried, (111). In rev-vdW-DF2's tests of this slab with Cl, CO and an adatom, a finer k-mesh than the energies' moved an energy of adsorption by up to 0.009 eV (0.5%), a wider cell (where the site was the same) by 0.02 eV (0.9%), and more held layers by 0.06 eV (3.3%), where the percentages are of those energies' mean size. This face is as it was cut. A real clean Ir(100) takes on a denser, nearly hexagonal top layer, which many adsorbates undo, and which wasn't calculated.", "method": "Plane-wave PAW DFT in our DFT code. rev-vdW-DF2 made the structures and vibrations, from starts that learned potentials proposed, and r²SCAN+rVV10, optB88-vdW and RPBE are single points on those structures. optB88-vdW is close kin to rev-vdW-DF2, so their agreement shows little, and RPBE has no dispersion, so it binds large fragments too weakly. A star marks what is adsorbed. Each fragment is alone in its cell on a clean face, where a film that grows is crowded and rough. Energies are electronic, with no zero-point energy unless they say so. The slab is Ir80, with its lowest 48 atoms held, in a cell of 1.19 nm² by 25 Å, with a dipole correction. Its k-mesh is 2×2 shifted for structures and 3×3 shifted for energies, which are extrapolated from a Gaussian smearing of 0.2 eV. Each energy had a search for lower electronic states. rev-vdW-DF2's also tested for a magnet, and the other methods have spin only where it found one. Wavenumbers are with the slab held still, so by the reduced mass the stretch of a bond to one of its atoms is too low, by up to about half where that atom is much the lighter. Reactants and products are each at their lowest found, and apart, from runs that aren't among those timed here. Atoms count as bonded within 1.22 times the sum of their covalent radii plus 0.1 Å, and hollows of different stacking aren't told apart.", "search": "The learned potential PET-MAD began 18 scans and 40 guesses with the bonds half made, and refined the lowest, which it also tried at 24 other places. Another learned potential climbed from 32 copies of the lowest tops. DFT tried 1 of the lowest paths, and a lower one may exist. Moves between sites and conformers are taken to be faster than the step. One calculator jumped between all these structures, which is the likely cause of any warning on its trajectory's energy.", "known_errors": ["Against 15 barriers of small molecules on Ru, Rh, Ir and NiAl, derived from measurements (three are those of functionals that match molecular beams, one of them RPBE), the mean absolute error was 0.41 eV (46% of the mean size) in rev-vdW-DF2, 0.50 (55%) in r²SCAN+rVV10, 0.35 (39%) in optB88-vdW and 0.16 (18%) in RPBE. On average rev-vdW-DF2 put the 7 from the gas 0.56 eV (77%) too low, the 5 splittings on the surface 0.29 eV (31%) too low and the 3 recombinations 0.28 eV (22%) too high. In rev-vdW-DF2, 29 differences between them of over 0.2 eV (0.87 on average) were 58% off, and 86% had the right sign. So rev-vdW-DF2 missed our pass mark (0.2 eV and 25%, with differences under 50% off and 85% right in sign). RPBE met it. Trends between faces are barely tested. No measured case had a halogen, a precursor or a large ligand, or was on Mo or a silicide.", "A random 162 steps were searched again on PET-MAD alone, about three times as hard and from another seed. In rev-vdW-DF2 its top was over 0.1 eV lower (about 14% of a typical barrier) in 24, and that much higher in 11. Only 10 of the lower ones were converged saddles that lead to the products, and those were at most 0.5 eV lower.", "As a test of the program alone, VASP made r²SCAN+rVV10 single points on the same structures for 1099 steps of smaller fragments without spin. Its barriers differed from our DFT code's by a mean 0.004 eV (0.6% of their mean size), and by at most 0.03."], "outcome": "The top is a saddle that was converged on DFT's forces, with a negative curvature along its mode. DFT relaxations from its two sides gave the structures before and after it. Those could stop at 0.05 eV/Å, so either may be a shelf and no true minimum.", "top_above_the_reactants_eV": {"rev-vdW-DF2": 0.37, "r²SCAN+rVV10": 0.36, "optB88-vdW": 0.37, "RPBE": 0.25, "range": "0.12 eV, 36% of their mean size (0.01 eV without RPBE)"}, "reaction_energy_eV": {"rev-vdW-DF2": -0.3, "r²SCAN+rVV10": -0.36, "optB88-vdW": -0.32, "RPBE": -0.43, "range": "0.13 eV, 37% of their mean size (0.06 eV without RPBE)", "signs": "agree"}, "rates": {"about": "By transition-state theory, at kT/h over the highest in free energy of the top and the two sides, with no tunnelling, diffusion or count of equivalent paths. Where two fragments meet, a constant is per site, and is to be multiplied by both coverages. The adsorbate's atoms vibrate harmonically on a rigid slab, with imaginary modes and those under 50 cm⁻¹ raised to that, which understates the entropy of what is loosely bound.", "°C": [200, 300, 400], "forward": {"rev-vdW-DF2_zero_point_change_to_the_top_eV": -0.12, "rev-vdW-DF2_prefactor_over_the_top_at_300_°C_per_s": "1.3e+13", "log10_rate_constant_per_s": {"rev-vdW-DF2": [10.4, 10.9, 11.3], "r²SCAN+rVV10": [10.4, 11.0, 11.3], "optB88-vdW": [10.4, 10.9, 11.3], "RPBE": [11.6, 11.9, 12.2], "range": [1.2, 1.0, 0.9], "range_without_RPBE": [0.0, 0.1, 0.0]}}, "backward": {"rev-vdW-DF2_zero_point_change_to_the_top_eV": -0.01, "rev-vdW-DF2_prefactor_over_the_top_at_300_°C_per_s": "6.8e+12", "log10_rate_constant_per_s": {"rev-vdW-DF2": [5.8, 7.0, 7.9], "r²SCAN+rVV10": [5.2, 6.6, 7.5], "optB88-vdW": [5.6, 6.9, 7.8], "RPBE": [5.7, 6.9, 7.8], "range": [0.6, 0.4, 0.4], "range_without_RPBE": [0.6, 0.4, 0.4]}}}, "in_rev-vdW-DF2": {"apart": {"cyclo[CCHCHCHCHCH]*": "C to 2 Ir; C to 1 Ir (×5)", "cyclo[CCCHCHCHCH]*": "C to 2 Ir (×2); C to 1 Ir (×2)", "H*": "H to 2 Ir"}, "along_the_path": {"before": {"eV_against_the_top_on_the_structures_mesh": -0.07, "parting_C2–H3_Å": 1.18, "bonded": "C to 2 Ir (×2); H to 1 Ir; C to 1 Ir (×2)"}, "top": {"eV_against_the_top_on_the_structures_mesh": 0.0, "parting_C2–H3_Å": 1.44, "bonded": "C to 2 Ir (×2); H to 1 Ir; C to 1 Ir (×2)"}, "after": {"eV_against_the_top_on_the_structures_mesh": -0.63, "parting_C2–H3_Å": 2.82, "bonded": "C to 2 Ir (×2); H to 2 Ir; C to 1 Ir (×2)"}}, "at_the_top": {"bonds_to_the_slab_Å": {"C1–Ir(s)": [2.04, 2.19], "C2–Ir(s)": [2.13, 2.17], "H3–Ir(s)": [1.68], "C4–Ir(s)": [2.24], "C10–Ir(s)": [2.25]}, "own_bonds_Å": {"C1–C2": 1.46, "C2–C4": 1.44, "C4–C6": 1.44, "C6–C8": 1.37, "C1–C10": 1.44, "C8–C10": 1.45}, "bader_charge_e": -0.29, "bader_charges_e": {"C1": -0.21, "C2": -0.21, "C4": -0.07, "C6": -0.0, "C8": -0.0, "C10": -0.07}, "work_function_eV": {"clean": 5.81, "with_it": 4.96}, "d_band_centre_of_the_bonded_atoms_when_clean_eV": -2.02, "largest_move_of_a_slab_atom_Å": 0.17, "wavenumbers_cm-1": "662i 123 140 241 267 301 353 453 499 594 597 619 692 722 843 847 921 935 964 997 1022 1150 1154 1284 1321 1350 1408 1523 1882 3064 3065 3083 3100", "structure_Å": "C1 0.00 0.00 1.50; C2 -1.46 0.05 1.54; H3 -2.10 -1.22 1.79; C4 -2.14 1.06 2.31; H5 -3.19 0.91 2.58; C6 -1.35 1.98 3.09; H7 -1.87 2.71 3.70; C8 0.02 1.92 3.09; H9 0.60 2.62 3.70; C10 0.74 0.96 2.28; H11 1.79 0.78 2.50; Ir(s) 0.64 -1.31 0.09; Ir(s) 0.69 1.53 0.10; Ir(s) -2.15 -1.38 0.12; Ir(s) -2.16 1.54 0.12"}}, "run_times": ["a search for a fragment's poses with the learned potential PET-MAD (91 atoms): 811 s on 16 vCPUs (AMD EPYC).", "a search for a step's saddles with the learned potential PET-MAD (91 atoms): 1,235 s on 16 vCPUs (Intel Xeon).", "rev-vdW-DF2 search for a saddle and its ends in our DFT code, with the learned potential PET-MAD choosing the steps (91 atoms): 393 s on 16 vCPUs (AMD EPYC).", "rev-vdW-DF2 relaxation of a slab in our DFT code (80 atoms): 58 s on 16 vCPUs (Intel Xeon).", "rev-vdW-DF2 single point on a slab in our DFT code, with a search for lower electronic states, 3 runs (80 to 91 atoms): 29 to 1,004 s each on 16 vCPUs (AMD EPYC, Intel Xeon).", "r²SCAN+rVV10 single point on a slab in our DFT code, with a search for lower electronic states, 2 runs (80 to 91 atoms): 193 to 196 s each on 16 vCPUs (AMD EPYC).", "optB88-vdW single point on a slab in our DFT code, with a search for lower electronic states, 2 runs (80 to 91 atoms): 49 to 110 s each on 16 vCPUs (AMD EPYC, Intel Xeon).", "RPBE single point on a slab in our DFT code, with a search for lower electronic states, 2 runs (80 to 91 atoms): 56 to 62 s each on 16 vCPUs (AMD EPYC).", "searches for saddles and their ends with a learned potential, and not DFT (91 atoms): 25 s on one shared H100.", "rev-vdW-DF2 force constants of an adsorbate by finite differences in our DFT code, 2 runs (91 atoms): 878 to 1,812 s each on 16 vCPUs (AMD EPYC, Intel Xeon)."]}